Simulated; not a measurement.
{"formula": "YPt4Sn12", "space_group": "Im-3", "property": "Bader charges", "method": {"name": "r²SCAN, with Bader's analysis of the density", "program": "our DFT code", "known_error": "In our tests on over 100 crystals, our DFT code's and VASP's mean charges of an element differed by 0.01 e in the median, and by about 0.3 e at most, in perchlorates, where our DFT code's match a calculation with all the electrons."}, "notes": ["A Bader charge is not an oxidation state: in a salt it's usually smaller, and in an alloy it also counts how the atoms share the space.", "Our own script averages the atoms' charges, and gives any maximum of the density on a bond between two like atoms of a non-metal or metalloid to those atoms.", "Electrons between the atoms, as in an electride, count as an atom's unless the density has a maximum there.", "The values leave out spin–orbit coupling.", "The remaining notes are on the crystal's structure and ground state.", "r²SCAN puts grey tin, the reference for Sn, about 0.1 eV per atom too far below white tin, the metal (against the real difference in Mehl et al., arXiv:2010.07168). So a metal's formation energy can be about 0.1 eV too high for each Sn atom, as our fit to measured intermetallics also finds, with a wide scatter. That changes its energy above the hull only where elemental Sn is a competing phase."], "structure": {"cell": {"a": 9.438}, "sites": [["Y", "2a", 0, 0, 0], ["Pt", "8c", 0.25, 0.25, 0.25], ["Sn", "24g", 0, 0.1574, 0.3426]], "relaxed_in": "r²SCAN", "starting_structure": "a calculated one from the Alexandria database"}, "values": {"mean_charges_e": {"Y": 1.64, "Pt": -1.27, "Sn": 0.29}, "mean_basin_volumes_Å3": {"Y": 20.3, "Pt": 25.0, "Sn": 25.0}}, "ground_state": {"method": "r²SCAN", "program": "our DFT code", "energy_above_hull_meV_per_atom": 65, "magnetic_order": "none"}, "run_times": {"this_property": ["Our DFT code, r²SCAN single point with Bader charges (17 atoms, 6×6×6 k-mesh): 71 s on 4 vCPUs (Intel Xeon)."]}}